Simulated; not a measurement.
{"formula": "CaPdPtGe2", "space_group": "P4/nmm", "property": "surface energy and work function", "of": {"face": "(1 0 1)", "terminations": ["PdGe, with PtGe at 0.51 Å beneath it as cut", "2 Ca, with PdGe at 0.99 Å beneath it as cut"]}, "method": {"name": "r²SCAN on a slab", "program": "dft", "known_error": "In our r²SCAN tests, work functions were 0.2 eV too low on average and up to 0.7 (37 faces of 16 crystals), and five elements' mean surface energies within 21% of measurement; compounds' are untested."}, "notes": ["The surface stress is rough: in our test on one face of a metal, it went from 0.8 to 1.9 N/m with the mesh and the thickness.", "The cut breaks 16.9 Ca–Ge (3.29 to 3.30 Å), 8.5 Ca–Pd (3.34 Å), 8.5 Ca–Pt (3.29 Å), 4.2 Pd–Ge (2.52 Å), 4.2 Pd–Pd (3.06 Å) and 4.2 Pt–Ge (2.51 Å) bonds per nm², for the two new faces together.", "The slab's two sides differ, so its energy and stress are their means, and any pair of numbers is in the order of the terminations.", "The slab is bare and stoichiometric. A learned potential (PET-OMat) chose its cut and starting positions, from which r²SCAN relaxed it, with its middle held. A reconstruction may have been missed, and no other thickness was tried.", "The values leave out spin–orbit coupling."], "structure": {"origin_choice": 2, "cell": {"a": 4.323, "c": 10.055}, "sites": [["Ca", "2c", 0.25, 0.25, 0.2529], ["Pd", "2a", 0.75, 0.25, 0], ["Pt", "2c", 0.25, 0.25, 0.6267], ["Ge", "2b", 0.75, 0.25, 0.5], ["Ge", "2c", 0.25, 0.25, 0.8718]], "relaxed_in": "r²SCAN", "starting_structure": "a guess, made by putting other elements into another crystal's structure, and relaxing or resizing it with learned potentials", "slab": {"atoms": 30, "thickness_A": 11.9, "surface_cell": {"a": 4.32, "b": 10.94, "gamma": 90.0}}}, "values": {"mean_surface_energy_J_per_m2": 1.04, "work_function_eV": [4.77, 2.53], "mean_tensile_surface_stress_averaged_over_directions_N_per_m": 0.9, "outer_atoms_move_out_from_slab_middle_A": [{"Ge": 0.01, "Pd": -0.43}, {"Ca": -0.36}]}, "ground_state": {"method": "r²SCAN", "program": "dft", "energy_above_hull_meV_per_atom": 0, "magnetic_order": "none"}, "notes_on_the_results": {"notes": ["Another cut of this face gives 1.01 J/m²."]}, "run_times": {"this_property": ["The learned potential PET-OMat, first guess at the structure, which DFT may not use (10 atoms): 10 s on 4 vCPUs (AMD EPYC).", "The learned potential PET-OMat, screening and relaxations of candidate slabs, 4 runs (at most 112 atoms): from 32 s (1 face) to 5.3 min (13 faces) on 16 vCPUs, summing to 7.7 min.", "r²SCAN relaxation in a fixed cell, 4 runs (cell with vacuum): from 25 s (20 atoms, 81 k-points, 4 steps) to 55 s (30 atoms, 36 k-points, 5 steps) on 16 vCPUs, summing to 2.8 min.", "r²SCAN single point, 7 runs: from 13 s (10 atoms, 1,183 k-points) to 88 s (30 atoms, 65 k-points, cell with vacuum) on 16 vCPUs (Intel Xeon), summing to 5.6 min.", "Together these used 4.3 vCPU-hours.", "These runs were for 4 cuts of its faces together."]}}